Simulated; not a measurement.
{"formula": "CsFe2Se3", "space_group": "Cmcm", "property": "magnetic ordering temperature, exchange couplings and magnons", "method": {"name": "r²SCAN linear response, with a classical Monte Carlo", "program": "The DFT code and UppASD 6.0.2", "known_error": "On insulators it came within a fifth of the measured ordering temperature for 10 of 16 in our first test, but within a quarter for only 3 of 11 in a second, where it gave 0.5 to 5 times the measured one."}, "notes": ["The spins are turned slightly, with all the electrons free to relax, and the energy is mapped on E = −Σ J e·e over pairs of unit vectors, so a positive J favours parallel spins.", "The response is on a k-mesh of 32 points, with 252 empty bands and a smearing of 0.05 eV.", "The Curie–Weiss temperature is much rougher than an ordering temperature, and can have the wrong sign where couplings compete.", "A coupling's neighbours are the number of such pairs that an atom of its first site has, on average.", "With the same couplings, quantum spins S would have mean-field and Curie–Weiss temperatures (S + 1)/S times as large as these classical ones.", "For Cr, Mn, Fe and Ni, r²SCAN's couplings are about 1.1 to 1.7 times too strong (judging by Alaei et al., arXiv:2504.15764). Classical spins order too low, which partly hides that in the temperature.", "The remaining notes are on the crystal's structure and ground state.", "Without a U, the gap in r²SCAN+rVV10 of a compound with moments on an open d shell can be several times too narrow.", "r²SCAN+rVV10 can choose the wrong magnetic order, or give one to a crystal that really has none."], "caution": "Some of these results are doubtful; see the notes after them.", "values": {"neel_temperature_K": null, "mean_field_temperature_K": 1740, "curie_weiss_temperature_K": -1200, "model_keeps_the_order": true, "magnon_bandwidth_meV": 273, "fastest_magnon_speed_km_per_s": 84, "mean_spins_with_what_they_induce_μB": {"Fe": 3.77}, "chief_couplings": [{"pair": "Fe–Fe", "distance_Å": 2.69, "neighbours": 1, "spins": "parallel", "J_meV": 79.2}, {"pair": "Fe–Fe", "distance_Å": 2.87, "neighbours": 2, "spins": "opposed", "J_meV": -158.2}, {"pair": "Fe–Fe", "distance_Å": 3.93, "neighbours": 2, "spins": "opposed", "J_meV": -29.6}, {"pair": "Fe–Fe", "distance_Å": 5.73, "neighbours": 2, "spins": "parallel", "J_meV": -5.7}, {"pair": "Fe–Fe", "distance_Å": 8.18, "neighbours": 4, "spins": "half opposed", "J_meV": -0.6}, {"pair": "Fe–Fe", "distance_Å": 8.18, "neighbours": 4, "spins": "half opposed", "J_meV": 0.1}]}, "structure": {"cell": {"a": 9.711, "b": 11.84, "c": 5.733}, "sites": [["Cs", "4c", 0, 0.1626, 0.25], ["Fe", "8e", 0.3615, 0, 0], ["Se", "4c", 0, 0.6225, 0.25], ["Se", "8g", 0.2295, 0.8874, 0.25]], "relaxed_in": "r²SCAN+rVV10", "starting_structure": "a calculated one from the Materials Project"}, "measured": ["The measured magnetic order is antiferromagnetic, in stripes, ferromagnetic along rungs and antiferromagnetic along legs, at low temperature (quoted by Takahashi et al., Materials, 2022).", "The measured Néel temperature is 175 K (Du et al., Physical Review B, 2012).", "A real order can be non-collinear, or repeat over a longer distance than any of the few arrangements that are calculated."], "ground_state": {"method": "r²SCAN+rVV10", "program": "dft", "energy_above_hull_meV_per_atom": 0, "magnetic_order": "antiferromagnetic"}, "notes_on_the_results": {"notes": ["In this calculation it is an insulator.", "All of one atom's couplings add up to: Fe +451 meV. In such a sum each counts as positive where it favours this order. The model fades them out between 7 and 14 Å, and each sum is of the faded ones, though the chief couplings are given whole. In the model, parallel spins lie 380 meV per spin above this order, with the structure held.", "This order isn't quite stable in the model, but cooling it in UppASD finds nothing that is lower by a thousandth of its energy.", "In a classical Monte Carlo (UppASD) it orders at 213 K, against 1740 K in mean field. Its couplings of over a twentieth of the strongest join the spins only into chains. The Monte Carlo's figure then rests on what little holds the order together, and on the shape of the sample that was simulated, so it isn't given as a value. Whether and where the real crystal orders would also depend on quantum fluctuations and on the anisotropy, which is left out.", "The magnons are from linear spin-wave theory without anisotropy. The long waves' speed in the slowest direction couldn't be settled."]}, "run_times": {"this_property": ["r²SCAN single point (24 atoms, 32 k-points, spin-polarised, light settings): 13 s on 16 vCPUs (AMD EPYC).", "r²SCAN single point with exchange couplings (24 atoms, 32 k-points, spin-polarised): 11 min on 16 vCPUs (AMD EPYC).", "UppASD, classical Heisenberg Monte Carlo temperature scan with the model's ground state and spin waves (8 spins and 564 couplings per cell, supercells of some thousands of spins): 41 s on 16 vCPUs (Intel Xeon).", "Together these used 3.2 vCPU-hours."]}}